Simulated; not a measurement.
{"formula": "Ni5RhZn6", "space_group": "Cmmm", "property": "optical response and colour of a metal", "method": {"name": "r²SCAN", "program": "dft", "known_error": "In our tests on 21 metals, its reflectance near 633 nm missed the measured one by 4 percentage points in the median, but by 19 to 28 in copper, TiN and AuAl₂, and in an earlier test by 38 in VN."}, "notes": ["The spectrum is that of independent particles, without local fields or spin–orbit coupling. The free electrons' damping isn't calculated, but taken as 0.1 eV. The transitions between bands are smeared by 0.1 eV, and their lifetimes, which would smooth peaks and dips, are left out.", "A reflectance is a flat surface's at normal incidence, and the colour is that of its mirror reflection in daylight. They and ε are means over polarisations. The film is free-standing and has that mean ε, and the sunlight is AM1.5G. The sphere is far smaller than the wavelength, and a value for a range is a mean over photon energy.", "The lowest plasmon is taken as the first energy at which ε₁ rises through zero with an ε₂ under 2, or under 5 if that zero is sharp. The strongest peak of energy loss can lie far higher. Over 8 eV ε₁ often grazes zero, so the plasmon can be many eV wide, and another zero could have counted. Its energy hasn't been tested against measurement."], "structure": {"cell": {"a": 4.023, "b": 12.074, "c": 5.868}, "sites": [["Ni", "2a", 0, 0, 0], ["Ni", "4i", 0, 0.3331, 0], ["Ni", "4j", 0, 0.3325, 0.5], ["Rh", "2d", 0, 0, 0.5], ["Zn", "4l", 0, 0.5, 0.2413], ["Zn", "8n", 0, 0.1696, 0.2463]], "relaxed_in": "r²SCAN", "starting_structure": "a calculated one from the Alexandria database"}, "values": {"unscreened_plasma_energy_of_free_electrons_eV": 5.02, "least_unscreened_plasma_energy_over_polarisations_eV": 4.91, "polarisation_of_plasmon_and_onset": "none, as they are those of the mean ε", "lowest_plasmon_eV": 14.0, "interband_onset_eV": null, "reflectance_percent": {"450 nm": 49, "550 nm": 59, "633 nm": 61, "650 nm": 61}, "permittivity_at_633_nm": {"ε1": -6.9, "ε2": 17}, "interband_ε2": {"0.5 eV": 47, "0.75 eV": 33, "1 eV": 28, "1.25 eV": 26, "1.5 eV": 23, "2 eV": 17, "3 eV": 7.1, "5 eV": 8.7}, "plasmonic_quality_−ε1/ε2_at_633_nm": 0.39, "colour_CIELAB": {"L*": 81, "a*": -1, "b*": 9, "C*": 9}, "sunlight_absorbed_by_an_opaque_piece_percent": 38, "daylight_through_a_10_nm_film_percent": 30, "width_of_hyperbolic_range_eV": 0.0, "absorption_of_a_small_sphere_in_water_um2_per_um3": {"400 to 700 nm": 25, "700 to 1350 nm": 5.5}, "mean_interband_ε2_from_800_to_2500_nm": 30}, "ground_state": {"method": "r²SCAN", "program": "dft", "energy_above_hull_meV_per_atom": 5, "magnetic_order": "none"}, "notes_on_the_results": {"notes": ["The free electrons' plasma energy is 5.02 eV (5.1 along a, 4.9 along b and 5.1 along c). The mean ε₁ first rises through zero at 3.23 eV, but with an ε₂ of 6.5 that is too damped to count as a plasmon. The lowest zero that is sharp, or has little loss, is the plasmon at 14.00 eV.", "Up to 8 eV, the mean ε₂ of the transitions between bands has a local peak of 13 at 4.3 eV. It is already over 1 at 0.3 eV, the lowest energy that is looked at, so no onset is given. A clear window, in which it stays under 1 just above the plasmon, is looked for only where the plasmon lies under 5 eV.", "At 633 nm, depending on the polarisation, it reflects 60% along a, 60% along b and 62% along c, a contrast of 2 points.", "Between 0.5 and 5 eV, a small sphere of it in water absorbs with its most prominent peak at 3.13 eV, where its cross-section for each volume is 42 μm² per μm³ and ε is −0.85 + 6.9i for the polarisation that absorbs most. By 5 eV that cross-section has risen further, to 60. The sphere's plasmon needs ε₁ near −3.5 and a small ε₂.", "From 4.24 eV to 4.57 eV, ε₁ is negative for one polarisation and positive for another, and that is the widest of several such stretches. But to count as hyperbolic it has to be larger in size than ε₂ in both, and no such range is 0.05 eV wide. Within that stretch it comes nearest at 4.38 eV, where ε is 1.6 + 13i along a, 1.8 + 13i along b and −1.5 + 11i along c."]}, "run_times": {"this_property": ["r²SCAN single point with independent-particle optics (12 atoms, 432 k-points, 216-point k-mesh for the optics, 169 bands, k·p interpolation between the k-points): 2.8 min on 4 vCPUs (AMD EPYC)."]}}